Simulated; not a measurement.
{"formula": "C10H6CoN6NaO8", "space_group": "P-1", "property": "lattice thermal conductivity", "of": {"temperature_K": 600}, "method": {"name": "the phonons' Boltzmann equation with three-phonon, four-phonon and isotope scattering, and wave-like tunnelling between branches, on forces from r²SCAN+rVV10", "program": "The DFT code, phono3py 4.13 and FourPhonon 1.3, with our own scripts for the force constants", "known_error": "In our tests near 300 K, some in PBEsol, crystals that were too anharmonic for this method or had imaginary modes came out at 0.3 to 4 times the measured value."}, "notes": ["An element's sites are numbered in the order in which the structure lists them.", "Wavevectors q are in the reciprocal axes of the conventional cell.", "The remaining notes are on the crystal's structure and ground state.", "The gap in r²SCAN+rVV10 is typically 20 to 30% too narrow, by our tests."], "caution": "Some of these results are doubtful; see the notes after them.", "values": {"conductivity_W_per_m_K": null}, "structure": {"cell": {"a": 6.057, "b": 7.029, "c": 8.81, "alpha": 98.58, "beta": 100.79, "gamma": 112.69}, "sites": [["Na", "1a", 0, 0, 0], ["Co", "1f", 0.5, 0, 0.5], ["C", "2i", 0.0483, 0.6124, 0.3449], ["C", "2i", 0.0748, 0.5786, 0.7719], ["C", "2i", 0.2644, 0.4943, 0.1322], ["C", "2i", 0.3573, 0.1494, 0.7434], ["C", "2i", 0.3896, 0.6863, 0.2446], ["O", "2i", 0.2456, 0.1708, 0.8433], ["O", "2i", 0.2751, 0.9884, 0.6235], ["O", "2i", 0.3084, 0.2857, 0.4319], ["O", "2i", 0.3429, 0.107, 0.2247], ["N", "2i", 0.033, 0.3605, 0.1242], ["N", "2i", 0.2811, 0.7402, 0.3525], ["N", "2i", 0.3655, 0.1501, 0.3702], ["H", "2i", 0.0364, 0.3364, 0.569], ["H", "2i", 0.2643, 0.6852, 0.7795], ["H", "2i", 0.3509, 0.4457, 0.0464]], "relaxed_in": "r²SCAN+rVV10", "starting_structure": "a measured one from the Crystallography Open Database"}, "ground_state": {"method": "r²SCAN+rVV10", "program": "dft", "energy_above_hull_meV_per_atom": 346, "magnetic_order": "none"}, "notes_on_the_results": {"notes": ["The conductivity isn't settled, since the calculation gives its phonons a mean width of 19.4% of their frequencies, counting none as over 100%, which is too wide for the method, whose limit is 8%. That width may be the method's error, since the crystal has stiff bonds, with phonons up to 3192 cm⁻¹, and where such bonds swing, as in a molecular ion, this method can overstate four-phonon scattering. Without four-phonon scattering, whose calculated rates are unsure once they are so high, the mean width would be 3.5%. The fitted force constants give no imaginary phonon.", "The solution itself came to 1.25 W/(m K), as a mean over directions. That and the figures below may be far off, and count as no values. In our tests, crystals that were too anharmonic mostly came out at 0.4 to 0.9 times their measured conductivities, but CuI at 4 times. The force constants were fitted to the forces in 142 randomly displaced supercells, with Born charges found by perturbation theory with r²SCAN.", "By direction, the solution came to 1.40 W/(m K) along a, 0.93 along b and 1.43 along c, and its principal values are 0.51, 1.21 and 2.03. The lowest lies 40° from b.", "The heat capacity is 2.83 MJ/(m³ K). In displacements as large as classical thermal motion's, the cubic forces are 18% of the harmonic ones. The strongest bonds set that figure, which says little of a loosely held atom. Over all the modes, most of which carry little heat, the phonons' widths are on average 19.4% of their frequencies, and would be 3.5% without four-phonon scattering. Four-phonon collisions make 41% of the scattering of those that carry the heat.", "Half of the heat is carried by phonons below 39 cm⁻¹, and nine tenths below 86, in a spectrum that reaches 3192 and whose widest gap runs from 1698 to 3171. Half is carried by free paths of over 4.6 nm, in modes that hold 0.41% of the heat capacity. Half is carried by phonons that are faster than 2.6 km/s, and half by those that live longer than 1.7 ps. These medians follow whichever modes still carry the heat, so more scattering can raise them. Those figures are of the mean over directions. In the worst one, half of the heat is carried by modes that hold 0.17% of the heat capacity, and the carriers' velocities have a median component that way of 2.1 km/s, and their lifetimes a median of 2.1 ps. In the best, those are 0.19%, 2.6 km/s and 1.6 ps.", "By frequency, in steps of 20 cm⁻¹ from zero, the shares of the heat are 13, 41, 31, 4, 2, 2, 1, 1, 1 and 1%, with 4% above 200. By branch, counted from the lowest at each wavevector, the first 6 carry 36, 32, 19, 1, 2 and 1%, and the other 90 together 9%.", "These are the 8 modes with the largest shares of the heat on this mesh of 175 wavevectors, each with its number of equivalent wavevectors, its frequency, speed and lifetime, and their joint share: branch 3 at q = (0, 0, 1/5), ×2, 44 cm⁻¹, 5.8 km/s, 2.8 ps, 7.1%; branch 1 at q = (0, 0, 1/5), ×2, 20 cm⁻¹, 3.0 km/s, 6.3 ps, 4.2%; branch 2 at q = (0, 0, 1/5), ×2, 25 cm⁻¹, 3.4 km/s, 4.0 ps, 3.5%; branch 2 at q = (0, 1/5, 0), ×2, 31 cm⁻¹, 3.2 km/s, 3.5 ps, 3.5%; branch 1 at q = (1/7, 0, 0), ×2, 16 cm⁻¹, 2.6 km/s, 5.8 ps, 3.1%; branch 1 at q = (1/7, −1/5, 0), ×2, 21 cm⁻¹, 2.6 km/s, 4.0 ps, 2.6%; branch 2 at q = (1/7, −1/5, 0), ×2, 31 cm⁻¹, 3.6 km/s, 2.1 ps, 2.6%; branch 2 at q = (1/7, 0, −1/5), ×2, 34 cm⁻¹, 3.4 km/s, 2.6 ps, 2.5%. The modes nearest Γ also stand for the longer waves that the mesh misses, so their shares, and those of the lowest frequencies, depend on the mesh. The four-phonon rates are sampled at random, so the lifetime and share of a mode that is scattered mostly that way can be far off.", "It would be 28% higher without four-phonon scattering, the same with one isotope of each element, and the same by relaxation times, which treat every collision as resisting the flow. Tunnelling between modes gives 76% of it, or 0.94 W/(m K), which is left out of the shares of the heat above. Our own correction for the longest sound waves, which phono3py's mesh samples poorly, gives 5% of the conductivity. In grains of 100 nm, whose walls scatter every phonon, it is 1.23 W/(m K), or 98% as much. That includes 0.94 W/(m K) of tunnelling, which was calculated again with the walls' scattering added to the modes' widths. Of the heat in those grains, tunnelling aside, half is carried below 40 cm⁻¹ and nine tenths below 96, and the lowest three branches carry 86%. With tunnelling, the conductivity within such a grain is 1.39 W/(m K) along a, 0.91 along b and 1.40 along c. Tunnelling isn't calculated again for the mean values without four-phonon scattering and with one isotope of each element, but is held at 0.94 W/(m K).", "By the fitted force constants, the lowest optical mode at Γ is 69 cm⁻¹, with 64% of its kinetic energy on O (20% on O1 and 19% on O4), 20% on C and 15% on N; and the lowest mode of the waves that double the cell, at q = (1/2, 1/2, 1/2), is 39 cm⁻¹, with 31% of its kinetic energy on C, 29% on O (13% on O1), 17% on N and 14% on Co. Under 40 cm⁻¹ the fit can be off by tens of cm⁻¹, and can hide a weak instability. A mode can be low because its atoms are heavy, so these shares needn't show which atom is held most loosely.", "At 600 K its phonons are strongly damped. Heat then also shifts their frequencies, which is left out, and can change the value by a third or more. The widths and the four-phonon share may be too high, and the conductivity too low, since the crystal has stiff bonds, with phonons up to 3192 cm⁻¹, and where such bonds swing, as in a molecular ion, this method can overstate four-phonon scattering. Hydrogen's zero-point motion is large, and its effect on the force constants is left out. In our test, r²SCAN gave LiH 1.5 times its measured conductivity, and NaH 3 times a pressed pellet's.", "A separate calculation of its harmonic spectrum, by frozen waves, found no imaginary mode at its own wavevectors."]}, "run_times": {"this_property": ["Drawing of randomly displaced supercells: 10 s on 4 vCPUs (AMD EPYC).", "r²SCAN+rVV10 single point, 146 runs: from 6 s (128 atoms, 2 k-points) to 25 s (96 atoms, 2×2×2 k-mesh) on 16 vCPUs, summing to 34 min.", "r²SCAN DFPT permittivity and Born charges with their ground state (32 atoms, 60 k-points, further k-points of its own for the field's response): 20 s on 16 vCPUs (AMD EPYC).", "phono3py and FourPhonon, phonon Boltzmann transport with three-phonon scattering and randomly sampled four-phonon processes, after a fit of force constants to given forces (32 atoms, 175 three-phonon q-points): 28 min on 32 vCPUs (AMD EPYC).", "Together these used 24 vCPU-hours."]}}